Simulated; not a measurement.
{"formula": "GaP", "space_group": "F-43m", "property": "sound speeds, the Debye temperature, and rough estimates of the thermal conductivity", "method": {"name": "Christoffel's equation for sound, starting from the crystal as relaxed in PBE+D3", "program": "dft", "run_in": "PBE+D3", "by_quantity": ["Debye temperature, longitudinal speed of sound, transverse speed of sound: PBE+D3, from the elastic constants"], "in_general": "The elastic constants, from strained cells in the ground state's own method, give the speeds and the Debye temperature. Cahill's model gives the conductivity of a glass, and Slack's formula a rough one for the crystal, with no scattering calculated and the anharmonicity guessed from Poisson's ratio. In our test on 51 measured crystals, with r²SCAN's elastic constants, Slack's was typically off by a factor of 2.6, either way. The ground state's own program gives the stresses. Our own scripts fit the elastic constants to them, and apply the published formulas."}, "structure": {"cell": {"a": 5.446}, "sites": [["Ga", "4a", 0, 0, 0], ["P", "4c", 0.25, 0.25, 0.25]], "relaxed_in": "PBE+D3", "starting_structure": "a measured one from the Crystallography Open Database"}, "values": {"longitudinal_sound_speed_of_a_polycrystal_in_km/s": 6.1, "shear_sound_speed_of_a_polycrystal_in_km/s": 3.58, "Debye_mean_of_the_sound_speeds_in_km/s": 3.93, "highest_sound_speed_in_any_direction_in_km/s": 6.48, "lowest_sound_speed_in_any_direction_in_km/s": 2.97, "acoustic_impedance_of_a_polycrystal_in_MRayl": 25.3, "Debye_temperature_from_the_elastic_constants_in_K": 430, "least_lattice_thermal_conductivity_at_300_K_by_Cahill's_model_in_W/(m_K)": 0.88, "lattice_thermal_conductivity_at_300_K_by_Slack's_formula_in_W/(m_K)": 35.2}, "notes_on_the_results": {"notes": ["Sound, from the elastic constants by the DFT code's PBE+D3: in a polycrystal 6.10 km/s lengthwise and 3.58 in shear, from a bulk modulus of 83.7 GPa, a shear modulus of 52.9 GPa and a density of 4.14 g/cm³. Its acoustic impedance is 25.3 MRayl.", "The three waves' speeds in km/s are 5.66, 4.05 and 4.05 along a. Over all directions they range from 2.97 to 6.48.", "Debye temperature: 430 K, from a mean speed of 3.93 km/s, which is over the single crystal's directions and weights the slowest waves most.", "Cahill's model gives 0.88 W/(m K) at 300 K for the conductivity that its lattice would have as a glass, which is roughly the least that it could have.", "Slack's formula gives 35 W/(m K) at 300 K, for 2 atoms in the primitive cell and a Grüneisen parameter of 1.45, which is only guessed from Poisson's ratio, 0.24. No scattering of phonons was calculated."]}, "run_times": {"this_calculation": ["PBE+D3 relaxation in a fixed cell for the elastic constants, 2 runs (2 atoms, 432 k-points, 3 steps): 8 to 9 s each on 4 vCPUs (Intel Xeon)."]}}